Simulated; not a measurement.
{"formula": "TbHoO2(CN2)", "space_group": "P3m1", "property": "band gap", "method": {"name": "HSE06, without phonons or spin–orbit coupling", "program": "our DFT code", "known_error": "In our tests on crystals other than halides to which it gave 4 to 6 eV, HSE06 missed 14 measured band gaps by 0.4 eV on average, nearly always too narrow, and 28 edges of absorption by as much, either way."}, "notes": ["Real 4f levels can lie within the gap, and absorb light below it.", "Coordinates of k are in the reciprocal axes of the conventional cell.", "The remaining notes are on the crystal's structure and ground state.", "Tb and Ho are calculated as trivalent, with their 4f electrons held in the core, so those moments and levels are left out. Their PAW files are pslibrary's, regenerated with an added f projector that was set by agreement with VASP."], "structure": {"cell": {"a": 3.707, "c": 8.156}, "sites": [["Tb", "1a", 0, 0, 0], ["Ho", "1b", "1/3", "2/3", 0.3543], ["C", "1c", "2/3", "1/3", 0.6759], ["O", "1a", 0, 0, 0.2822], ["O", "1b", "1/3", "2/3", 0.077], ["N", "1c", "2/3", "1/3", 0.5255], ["N", "1c", "2/3", "1/3", 0.8264]], "relaxed_in": "r²SCAN", "starting_structure": "a calculated one from the Open Quantum Materials Database"}, "values": {"band_gap_eV": 5.18, "gap_type": "direct", "valence_top_at": "Γ", "conduction_bottom_at": "Γ", "least_direct_gap_eV": 5.18}, "ground_state": {"method": "r²SCAN", "program": "our DFT code", "energy_above_hull_meV_per_atom": 1, "band_gap_eV": 4.34, "magnetic_order_without_4f_moments": "none"}, "notes_on_the_results": {"notes": ["The valence bands are as high at a point near k = (0.06, 0, 0.1), to within 0.01 eV.", "The remaining notes are on the crystal's structure and ground state.", "Tb's filled 4f level can really lie above the anions' bands, and narrow the gap greatly. Tb₂O₃'s measured optical gap is 3.8 eV (quoted by Gillen et al., arXiv:1208.0503), while in our test HSE06 gave 5.1 with Tb's 4f shell frozen."]}, "run_times": {"this_property": ["Our DFT code, HSE06 single point with band energies (7 atoms, 75 k-points, bands at 5 k-points): 40 s on 16 vCPUs (Intel Xeon)."]}}